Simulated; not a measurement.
{"formula": "Li2PbO3", "space_group": "C2/c", "property": "electric field gradients and quadrupole couplings", "method": {"name": "r²SCAN", "program": "dft", "known_error": "In our tests on 74 crystals, 83 quadrupole couplings of various elements lay typically 10% from the measured ones, and within 25% four times in five, though small ones can be far off."}, "notes": ["The gradients are for atoms at rest. Vzz is the tensor's principal value of largest size. A coupling is the size of eQVzz/h, for the isotope's tabulated quadrupole moment Q (Stone, IAEA, INDC(NDS)-0833, 2021). A site's number counts its element's sites in the structure's order.", "Spin–orbit coupling is left out, which can move the gradients at and beside Pb. In our tests it moved some heavy elements' by next to nothing, and Bi's in Bi₂Se₃ by over half.", "We haven't compared a gradient at Pb with measurement, so the known error doesn't cover it.", "The remaining notes are on the crystal's structure and ground state.", "The gap in r²SCAN is typically 20 to 30% too narrow, by our tests."], "caution": "The crystal's structure or ground state is in some doubt; see the notes after the results.", "structure": {"cell": {"a": 5.398, "b": 9.28, "c": 5.464, "beta": 110.57}, "sites": [["Li", "4e", 0, 0.2425, 0.25], ["Li", "4e", 0, 0.9194, 0.25], ["Pb", "4e", 0, 0.5895, 0.25], ["O", "4c", 0.25, 0.25, 0], ["O", "8f", 0.2427, 0.4205, 0.5098]], "relaxed_in": "r²SCAN", "starting_structure": "a calculated one from the Materials Project"}, "values": {"sites": {"Li1": {"Vzz_1e21_V_per_m2": -0.026, "asymmetry": 0.64, "Vzz_axis": "at 55° to its shortest bond (to O)", "isotope": "7Li", "quadrupole_coupling_size_MHz": 0.025, "highest_NQR_line_MHz": 0.013}, "Li2": {"Vzz_1e21_V_per_m2": 0.113, "asymmetry": 0.18, "Vzz_axis": "towards a neighbouring O", "isotope": "7Li", "quadrupole_coupling_size_MHz": 0.109, "highest_NQR_line_MHz": 0.055}, "Pb": {"Vzz_1e21_V_per_m2": -9.56, "asymmetry": 0.11}, "O1": {"Vzz_1e21_V_per_m2": 12.5, "asymmetry": 0.0, "isotope": "17O", "quadrupole_coupling_size_MHz": 7.73, "highest_NQR_line_MHz": 2.32}, "O2": {"Vzz_1e21_V_per_m2": -7.71, "asymmetry": 0.59, "isotope": "17O", "quadrupole_coupling_size_MHz": 4.77, "highest_NQR_line_MHz": 1.35}}}, "ground_state": {"method": "r²SCAN", "program": "dft", "energy_above_hull_meV_per_atom": 0, "magnetic_order": "none"}, "notes_on_the_results": {"notes": ["The remaining notes are on the crystal's structure and ground state.", "Learned potentials relaxed some other structures of this formula and put them higher, and DFT didn't calculate them, so one may still be lower."]}, "run_times": {"this_property": ["r²SCAN single point with electric field gradients (12 atoms, 288 k-points): 11 s on 4 vCPUs (AMD EPYC)."]}}